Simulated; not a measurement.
{"formula": "BaCa2CoF8", "space_group": "P2/m", "property": "magnetic ground state among collinear orders", "method": {"name": "r²SCAN+U (U = 2.3 eV on Co)", "program": "dft", "known_error": "On oxides and halides with a U in our tests, it told rightly whether a magnet has a net moment or is an antiferromagnet in 158 of 184, missed measured ordered moments by 0.3 μB on average, and gave an order to 10 of 11 that really have none. Its competing phases and elements may have used any of our builds. Put on one zero, their energies agreed within 0.13 meV per atom in nine of ten, but about one magnetic run in fifty ended in another state."}, "notes": ["The moments are spins alone, and a site's is that within a sphere whose radius is about 0.4 of its atom's shortest bond.", "In our tests on five chlorides and bromides, the gap in r²SCAN with a U was up to 1.5 eV too narrow. We have tested no fluoride, whose gap may be several eV too narrow."], "caution": "Some of these results are doubtful; see the notes after them.", "structure": {"cell": {"a": 4.071, "b": 7.652, "c": 5.507, "beta": 94.52}, "sites": [["Ba", "1a", 0, 0, 0], ["Ca", "2l", 0.5, 0.2705, 0.5], ["Co", "1b", 0, 0.5, 0], ["F", "2m", 0.4787, 0, 0.7197], ["F", "2n", 0.4419, 0.5, 0.2317], ["F", "4o", 0.0334, 0.2876, 0.747]], "relaxed_in": "r²SCAN+U (U = 2.3 eV on Co)", "starting_structure": "a calculated one from the Alexandria database"}, "values": {"magnetic_order": "antiferromagnetic", "kind_of_order_is_decided_in_this_method": true, "net_moment_μB_per_formula_unit": 0.0, "site_moments_μB": {"Co": [2.7, -2.7]}, "list_of_orders": [{"order": "the ground state's order (spins opposed in all of the Co–Co pairs at 4.07 Å, all at 5.51 Å and none at 7.65 Å)", "energy_meV_per_magnetic_atom": -1.1}, {"order": "spins opposed in all of the Co–Co pairs at 4.07 Å, all at 5.51 Å and all at 7.65 Å", "energy_meV_per_magnetic_atom": -1.1}, {"order": "spins opposed in all of the Co–Co pairs at 4.07 Å, none at 5.51 Å and none at 7.65 Å", "energy_meV_per_magnetic_atom": -1.0}, {"order": "spins opposed in all of the Co–Co pairs at 4.07 Å, none at 5.51 Å and all at 7.65 Å", "energy_meV_per_magnetic_atom": -1.0}, {"order": "parallel spins", "energy_meV_per_magnetic_atom": 0}]}, "ground_state": {"method": "r²SCAN+U", "program": "dft", "energy_above_hull_meV_per_atom": 102}, "notes_on_the_results": {"notes": ["By their coarse meshes of k-points, the list's energies can be several meV off.", "The crystal's relaxation moved far from the starting structure.", "The crystal's relaxation began in space group P-1 with 12 atoms in the primitive cell, and ended within 0.03 Å of the higher symmetry of space group P2/m.", "Spins are opposed in all of the Co–Co pairs at 4.07 Å and in all at 5.51 Å. The spins form alternating (1 0 −1) layers, 3.4 Å apart.", "This is the lowest state found from 13 collinear starts. The list's distances and energies, per Co, are from rougher runs with fewer k-points, on the structure relaxed from parallel spins. With the two compared states relaxed and with the full k-points, this state lies 1.1 meV per Co below parallel spins. The list leaves out further states, from −0.2 up.", "The electrons with a U may settle in several states, and this is the lowest that a search found in this cell."]}}